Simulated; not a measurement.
{"formula": "Sr3EuRhO6", "space_group": "R-3c", "property": "phonon spectrum", "method": {"name": "harmonic phonons by finite displacements in r²SCAN", "program": "The DFT code for the forces and phonopy 4.13 for the interpolation, with our own scripts for the force constants and sums", "known_error": "In our tests of r²SCAN on magnetic insulators, mostly with a U, the highest optical frequency at Γ, without any longitudinal shift, was typically 1% from the measured one and at worst 35% (17 crystals), and the entropy, which lacks the spins' part, up to 22% too low (4)."}, "notes": ["The force constants are from frozen waves at 4 distinct wavevectors, on a superlattice that is at least 13 Å across.", "The LO–TO splitting is from Born charges and ε∞ found by perturbation theory with PBEsol+U, on the crystal as relaxed in PBEsol+U, with a U of 8.8 eV on Eu, so the longitudinal modes and the highest frequency are less sure than the rest.", "The optical frequencies at Γ are without the shift of the longitudinal modes.", "The sums over the modes are given whether or not the crystal survives to each temperature, and leave out anharmonicity, thermal expansion and the spins' part.", "An instability between the calculated wavevectors could be missed, as could a weak one to a uniform strain.", "The Debye temperature is that of a Debye spectrum with the same mean frequency, and can lie far from the usual one, which rests on the sound waves.", "The dispersion's lines are in the reciprocal axes of the conventional cell, and run from Γ up to the wave that doubles the primitive cell. A point with * is interpolated, which is least sure for the lowest branches, and can make a real mode imaginary. At ζ = 0 the longitudinal modes have their shift for that direction.", "Wavevectors q are in the reciprocal axes of the conventional cell.", "The remaining notes are on the crystal's structure and ground state.", "r²SCAN puts Eu's filled 4f levels too high, which narrows the gap of a compound of divalent Eu or closes it, and its volume can be 5% too small. It also binds trivalent Eu too weakly, by about 0.6 eV for each Eu atom beyond its usual error, in our test against measurement.", "Beside the open 4f shell of trivalent Ce, Eu or Yb, the gap in r²SCAN usually opens at the 4f levels, and was 4 to 8 times too narrow in our tests on five oxides.", "r²SCAN can choose the wrong magnetic order, or give one to a crystal that really has none."], "caution": "The crystal's structure or ground state is in some doubt; see the notes after the results.", "values": {"has_imaginary_modes": false, "highest_frequency_cm-1": 578, "optical_frequencies_at_gamma_cm-1": [89, 89, 113, 116, 117, 118, 118, 122, 122, 131, 137, 137, 144, 153, 153, 154, 154, 163, 164, 164, 184, 184, 187, 194, 194, 203, 213, 218, 220, 253, 255, 255, 292, 292, 296, 303, 303, 329, 329, 359, 359, 367, 367, 376, 376, 377, 385, 399, 399, 432, 440, 445, 461, 461, 491, 491, 503, 505, 513, 513, 519, 519, 565], "highest_longitudinal_frequency_at_gamma_cm-1": 572, "frequencies_at_zone_boundary_cm-1": {"q = (1/2, 0, 1/2)": [64, 64, 74, 74, 112, 112, 118, 118, 122, 122, 126, 126, 131, 131, 137, 137, 140, 140, 151, 151, 165, 165, 176, 176, 184, 184, 190, 190, 197, 197, 243, 243, 261, 261, 267, 267, 291, 291, 323, 323, 328, 328, 362, 362, 366, 366, 376, 376, 383, 383, 399, 399, 449, 449, 457, 457, 484, 484, 489, 489, 506, 506, 530, 530, 556, 556], "q = (0, 1/2, 1)": [75, 82, 89, 101, 102, 103, 105, 110, 110, 118, 129, 131, 132, 134, 143, 144, 144, 149, 154, 163, 167, 168, 174, 175, 178, 184, 184, 187, 192, 196, 223, 224, 240, 260, 265, 276, 296, 304, 308, 325, 337, 340, 353, 355, 365, 371, 378, 379, 380, 386, 396, 413, 453, 454, 458, 463, 471, 481, 488, 496, 504, 525, 526, 531, 560, 572], "q = (0, 0, 3/2)": [98, 98, 98, 98, 108, 108, 118, 118, 118, 118, 119, 119, 134, 134, 134, 134, 157, 157, 162, 162, 162, 162, 172, 172, 173, 173, 173, 173, 189, 189, 234, 234, 256, 256, 256, 256, 299, 299, 333, 333, 333, 333, 365, 365, 365, 365, 379, 379, 379, 379, 390, 390, 457, 457, 472, 472, 472, 472, 498, 498, 523, 523, 543, 543, 543, 543]}, "dispersion_cm-1": {"(ζ, 0, 0)": {"ζ = 0": [0, 0, 0, 89, 89, 113, 116, 117, 118, 118, 122, 122, 131, 137, 139, 144, 153, 153, 155, 155, 163, 164, 177, 184, 187, 194, 194, 203, 213, 218, 220, 237, 253, 255, 255, 292, 292, 296, 303, 307, 329, 333, 359, 359, 367, 367, 376, 376, 377, 385, 399, 401, 432, 440, 445, 461, 487, 491, 491, 503, 505, 513, 519, 519, 565, 572], "ζ = 3/4*": [78, 80, 86, 90, 104, 111, 111, 112, 117, 118, 123, 127, 127, 141, 141, 145, 147, 151, 158, 159, 164, 167, 172, 175, 176, 178, 184, 188, 193, 203, 223, 225, 240, 253, 267, 281, 290, 303, 320, 331, 331, 333, 360, 362, 365, 372, 372, 374, 380, 384, 395, 410, 449, 456, 460, 463, 477, 481, 484, 492, 512, 525, 526, 536, 554, 568], "ζ = 3/2": [75, 82, 89, 101, 102, 103, 105, 110, 110, 118, 129, 131, 132, 134, 143, 144, 144, 149, 154, 163, 167, 168, 174, 175, 178, 184, 184, 187, 192, 196, 223, 224, 240, 260, 265, 276, 296, 304, 308, 325, 337, 340, 353, 355, 365, 371, 378, 379, 380, 386, 396, 413, 453, 454, 458, 463, 471, 481, 488, 496, 504, 525, 526, 531, 560, 572]}, "(ζ, ζ, 0)": {"ζ = 0": [0, 0, 0, 89, 89, 113, 116, 117, 118, 118, 122, 122, 131, 137, 139, 144, 153, 153, 155, 155, 163, 164, 177, 184, 187, 194, 194, 203, 213, 218, 220, 237, 253, 255, 255, 292, 292, 296, 303, 307, 329, 333, 359, 359, 367, 367, 376, 376, 377, 385, 399, 401, 432, 440, 445, 461, 487, 491, 491, 503, 505, 513, 519, 519, 565, 572], "ζ = 1/3*": [59, 69, 85, 97, 101, 105, 107, 115, 117, 121, 126, 126, 129, 135, 135, 141, 147, 153, 160, 164, 165, 166, 171, 174, 177, 185, 191, 193, 197, 213, 221, 223, 242, 258, 263, 279, 292, 302, 312, 320, 332, 338, 354, 360, 366, 370, 374, 376, 380, 387, 392, 411, 452, 452, 453, 467, 474, 485, 487, 490, 508, 513, 527, 531, 558, 576], "ζ = 1/2": [75, 82, 89, 101, 102, 103, 105, 110, 110, 118, 129, 131, 132, 134, 143, 144, 144, 149, 154, 163, 167, 168, 174, 175, 178, 184, 184, 187, 192, 196, 223, 224, 240, 260, 265, 276, 296, 304, 308, 325, 337, 340, 353, 355, 365, 371, 378, 379, 380, 386, 396, 413, 453, 454, 458, 463, 471, 481, 488, 496, 504, 525, 526, 531, 560, 572]}, "(0, 0, ζ)": {"ζ = 0": [0, 0, 0, 89, 89, 113, 116, 117, 118, 118, 122, 122, 134, 137, 137, 144, 153, 153, 155, 155, 163, 164, 164, 184, 184, 187, 194, 194, 203, 213, 218, 252, 255, 255, 275, 292, 292, 296, 303, 303, 329, 329, 359, 359, 367, 367, 376, 376, 377, 399, 399, 423, 440, 445, 461, 461, 491, 491, 503, 505, 513, 513, 519, 519, 528, 565], "ζ = 3/4*": [68, 68, 91, 91, 97, 106, 111, 111, 119, 119, 122, 131, 131, 132, 132, 148, 152, 152, 157, 157, 161, 168, 168, 170, 170, 175, 191, 192, 192, 192, 232, 245, 247, 247, 277, 281, 281, 306, 321, 321, 335, 335, 360, 360, 369, 369, 369, 369, 389, 389, 393, 415, 439, 449, 461, 461, 483, 483, 483, 498, 511, 511, 533, 546, 549, 549], "ζ = 3/2": [98, 98, 98, 98, 108, 108, 118, 118, 118, 118, 119, 119, 134, 134, 134, 134, 157, 157, 162, 162, 162, 162, 172, 172, 173, 173, 173, 173, 189, 189, 234, 234, 256, 256, 256, 256, 299, 299, 333, 333, 333, 333, 365, 365, 365, 365, 379, 379, 379, 379, 390, 390, 457, 457, 472, 472, 472, 472, 498, 498, 523, 523, 543, 543, 543, 543]}}, "density_of_states": {"bin_width_cm-1": 40, "percent_of_modes": [0, 3, 11, 15, 15, 4, 6, 5, 6, 12, 1, 8, 7, 5, 1]}, "mean_frequency_cm-1": 278, "mean_frequency_by_element_cm-1": {"Sr": 142, "Eu": 148, "Rh": 247, "O": 373}, "debye_temperature_of_the_mean_frequency_K": 533, "widest_gap_cm-1": 13, "branch_groups": [{"branches": 42, "range_cm-1": [0, 340], "kinetic_energy_percent": {"Sr": 43, "O": 33, "Eu": 14, "Rh": 11}}, {"branches": 10, "range_cm-1": [353, 423], "kinetic_energy_percent": {"O": 94}}, {"branches": 14, "range_cm-1": [432, 578], "kinetic_energy_percent": {"O": 92}}], "zero_point_energy_meV_per_atom": 51.7, "vibrational_free_energy_meV_per_atom": {"50 K": 51, "100 K": 49, "200 K": 38, "298 K": 17, "600 K": -84, "1000 K": -276}, "vibrational_entropy_J_per_K_mol_atoms": {"50 K": 1.6, "100 K": 6.3, "200 K": 16.0, "298 K": 23.8, "600 K": 39.6, "1000 K": 52.0}, "isochoric_heat_capacity_J_per_K_mol_atoms": {"50 K": 3.9, "100 K": 10.2, "200 K": 17.7, "298 K": 21.0, "600 K": 23.8, "1000 K": 24.5}, "isochoric_specific_heat_at_298_K_J_per_g_K": 0.376, "mean_on_site_force_constant_N_per_m": {"Sr": 113, "Eu": 256, "Rh": 471, "O": 144}, "rms_displacement_along_one_axis_at_298_K_Å": {"Sr": 0.076, "Eu": 0.066, "Rh": 0.056, "O": 0.083}, "rms_displacement_along_one_axis_at_0_K_Å": {"Sr": 0.039, "Eu": 0.031, "Rh": 0.03, "O": 0.058}, "rms_displacement_by_axis_at_298_K_Å": {"Sr": {"c": 0.075, "perpendicular to c": 0.076}, "Eu": {"c": 0.057, "perpendicular to c": 0.069}, "Rh": {"c": 0.052, "perpendicular to c": 0.058}, "O": {"c": 0.076, "perpendicular to c": 0.086}}}, "structure": {"cell": {"a": 9.801, "c": 11.447}, "sites": [["Sr", "18e", 0.3695, 0, 0.25], ["Eu", "6a", 0, 0, 0.25], ["Rh", "6b", 0, 0, 0], ["O", "36f", 0.0247, 0.1819, 0.392]], "relaxed_in": "r²SCAN", "starting_structure": "a calculated one from the Materials Project"}, "ground_state": {"method": "r²SCAN", "program": "dft", "energy_above_hull_meV_per_atom": 0, "magnetic_order": "antiferromagnetic"}, "notes_on_the_results": {"notes": ["The zone's boundary is listed only where a wave doubles the cell. The softest mode there has 40% of its kinetic energy on Sr, 36% on Eu, 13% on O and 10% on Rh, and moves the atoms mostly perpendicular to c. Eu moves furthest.", "The forces are those of its calculated antiferromagnetic order at 0 K.", "The remaining notes are on the crystal's structure and ground state.", "Its Eu has a moment of about 6 μB, which marks it as trivalent, or nearly so. The real trivalent ion has no moment in its ground state, since its orbital moment, which is left out here, cancels its spin. r²SCAN also puts its one empty majority-spin 4f level at or just above the Fermi level, which closes any real gap or makes it far too narrow."]}, "run_times": {"this_property": ["r²SCAN single point, 57 runs (spin-polarised): from 39 s (22 atoms, 6×6×6 k-mesh) to 4.2 min (44 atoms, 108 k-points) on 16 vCPUs (AMD EPYC), summing to 2.7 h.", "PBEsol+U single point, 5 runs (22 atoms, spin-polarised): from 16 s (32 k-points) to 62 s (128 k-points) on 4 vCPUs (AMD EPYC), summing to 2.2 min.", "PBEsol+U search for the lowest filling of the orbitals, 2 runs (22 atoms, 3×3×3 k-mesh, spin-polarised, light settings): 30 s to 2.9 min each on 4 vCPUs (AMD EPYC).", "PBEsol+U relaxation (22 atoms, 32 k-points, spin-polarised, 6 steps): 16 s on 16 vCPUs (AMD EPYC).", "PBEsol+U single point with band energies, 3 runs (22 atoms, 128 k-points, spin-polarised): from 31 s (bands at 43 k-points) to 31 s (bands at 37 k-points) on 16 vCPUs (AMD EPYC), summing to 93 s.", "PBEsol+U DFPT permittivity and Born charges with their ground state (22 atoms, 54 k-points, 96-point k-mesh for the field's response in a reduced basis, spin-polarised): 4.9 min on 16 vCPUs (AMD EPYC).", "phonopy, phonon spectrum and thermal properties from given force constants (22 atoms): 4 s on 4 vCPUs (AMD EPYC).", "phonopy, phonon density of states from given force constants (22 atoms): 2 s on 4 vCPUs (AMD EPYC).", "phonopy, phonon dispersion from given force constants (22 atoms): 2 s on 4 vCPUs (AMD EPYC).", "Together these used 45 vCPU-hours."]}}